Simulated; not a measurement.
{"formula": "Pb3Fe2(PO4)4", "space_group": "P2_1/c", "property": "magnetic ordering temperature, exchange couplings and magnons", "method": {"name": "r²SCAN+U (U = 2.5 eV on Fe) fit to collinear orders' energies, with a classical Monte Carlo", "program": "The DFT code and UppASD 6.0.2", "known_error": "On oxides and fluorides with a U it was mostly too low, and came within a quarter of the measured ordering temperature for 7 of 9 in our first test but only 1 of 11 in a second, where it gave 0.1 to 2 times the measured one, and it was far too high for a ferromagnetic iodide."}, "notes": ["The couplings are from the energies of collinear orders, with the relaxed crystal held. 14 runs were made, in cells of up to 100 atoms. The k-meshes have 8 to 16 points.", "The magnons are from linear spin-wave theory without anisotropy.", "The Curie–Weiss temperature is much rougher than an ordering temperature, and can have the wrong sign where couplings compete.", "A coupling's neighbours are the number of such pairs that an atom of its first site has, on average.", "With the same couplings, quantum spins S would have mean-field and Curie–Weiss temperatures (S + 1)/S times as large as these classical ones.", "With a U the couplings and magnons may still be too strong. Classical spins order too low, which can hide that in the temperature.", "The values leave out spin–orbit coupling.", "The remaining notes are on the crystal's structure and ground state.", "In our tests on oxides, the gap in r²SCAN with a U missed measured ones by 0.5 eV on average, and was about as often too wide as too narrow.", "r²SCAN+U can choose the wrong magnetic order, or give one to a crystal that really has none."], "values": {"neel_temperature_K": null, "mean_field_temperature_K": 73, "curie_weiss_temperature_K": -101, "model_keeps_the_order": true, "magnon_bandwidth_meV": 9.0, "fastest_magnon_speed_km_per_s": 5.7, "slowest_magnon_speed_km_per_s": 0.32, "mean_spins_with_what_they_induce_μB": {"Fe": 5.0}, "chief_couplings": [{"pair": "Fe–Fe", "distance_Å": 5.14, "neighbours": 2, "spins": "parallel", "J_meV": -1.8}, {"pair": "Fe–Fe", "distance_Å": 5.29, "neighbours": 1, "spins": "opposed", "J_meV": -2.57}, {"pair": "Fe–Fe", "distance_Å": 5.48, "neighbours": 1, "spins": "opposed", "J_meV": -2.03}, {"pair": "Fe–Fe", "distance_Å": 6.41, "neighbours": 2, "spins": "opposed", "J_meV": -4.79}, {"pair": "Fe–Fe", "distance_Å": 6.41, "neighbours": 2, "spins": "opposed", "J_meV": -4.1}]}, "structure": {"cell": {"a": 9.033, "b": 9.1, "c": 9.358, "beta": 116.87}, "sites": [["Pb", "2a", 0, 0, 0], ["Pb", "4e", 0.3011, 0.208, 0.5326], ["Fe", "4e", 0.2462, 0.6327, 0.2428], ["P", "4e", 0.0191, 0.6375, 0.8437], ["P", "4e", 0.4258, 0.5886, 0.6394], ["O", "4e", 0.0789, 0.0034, 0.756], ["O", "4e", 0.0911, 0.7062, 0.7367], ["O", "4e", 0.0984, 0.2537, 0.1325], ["O", "4e", 0.1575, 0.5893, 0.0063], ["O", "4e", 0.3133, 0.0422, 0.1257], ["O", "4e", 0.389, 0.0469, 0.758], ["O", "4e", 0.3955, 0.6477, 0.4765], ["O", "4e", 0.4053, 0.7146, 0.7399]], "relaxed_in": "r²SCAN+U (U = 2.5 eV on Fe)", "starting_structure": "a measured one from the Crystallography Open Database"}, "ground_state": {"method": "r²SCAN+U", "program": "dft", "energy_above_hull_meV_per_atom": 0, "magnetic_order": "antiferromagnetic"}, "notes_on_the_results": {"notes": ["They are fitted to E = −Σ J e·e over pairs of unit vectors, so a positive J favours parallel spins. There are 7 couplings, out to 8.2 Å, which take in those of longer bonds. Of the couplings, 2 are too small to tell from none, and taken as none. The fit misses the energies by 0.05 meV per spin, where those energies span 22 meV per spin.", "All of one atom's couplings add up to: Fe +18.8 meV. In such a sum each counts as positive where it favours this order. In the model, parallel spins lie 22 meV per spin above this order, with the structure held.", "In the model this order is stable against every small turn, so no spiral, canting or other order lies lower.", "In a classical Monte Carlo (UppASD) it orders at 39 K, against 73 K in mean field. In one direction the order has next to no stiffness, so the Monte Carlo's figure depends much on the shape of the sample that was simulated, and isn't given as a value."]}, "run_times": {"this_property": ["r²SCAN+U single point, 14 runs (spin-polarised): from 15 s (50 atoms, 16 k-points) to 57 s (100 atoms, 12 k-points) on 16 vCPUs (AMD EPYC), summing to 7.9 min.", "UppASD, classical Heisenberg Monte Carlo temperature scan with the model's ground state and spin waves (4 spins and 16 couplings per cell, supercells of some thousands of spins): 18 s on 16 vCPUs (AMD EPYC).", "Together these used 2.2 vCPU-hours."]}}